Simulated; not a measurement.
{"formula": "BaNi2Al9", "space_group": "P6/mmm", "property": "Bader charges", "method": {"name": "r²SCAN, with Bader's analysis of the density", "program": "our DFT code", "known_error": "In our tests on over 100 crystals, our DFT code's and VASP's mean charges of an element differed by 0.01 e in the median, and by about 0.3 e at most, in perchlorates, where our DFT code's match a calculation with all the electrons."}, "notes": ["Sites are numbered by element in the order of the structure's list, and are given only where an element's atoms differ by 0.05 e or more.", "A Bader charge is not an oxidation state: in a salt it's usually smaller, and in an alloy it also counts how the atoms share the space.", "Our own script averages the atoms' charges, and gives any maximum of the density on a bond between two like atoms of a non-metal or metalloid to those atoms.", "Electrons between the atoms, as in an electride, count as an atom's unless the density has a maximum there."], "structure": {"cell": {"a": 7.906, "c": 3.955}, "sites": [["Ba", "1a", 0, 0, 0], ["Ni", "2c", "1/3", "2/3", 0], ["Al", "3f", 0.5, 0, 0], ["Al", "6m", 0.2145, 0.429, 0.5]], "relaxed_in": "r²SCAN", "starting_structure": "a calculated one from the Materials Project"}, "values": {"mean_charges_e": {"Ba": 1.12, "Ni": -4.61, "Al": 0.9}, "charges_of_unlike_sites_e": {"Al1": 1.37, "Al2": 0.66}, "mean_basin_volumes_Å3": {"Ba": 27.0, "Ni": 32.1, "Al": 13.6}}, "ground_state": {"method": "r²SCAN", "program": "our DFT code", "energy_above_hull_meV_per_atom": 0, "magnetic_order": "none"}, "run_times": {"this_property": ["Our DFT code, r²SCAN single point with Bader charges (12 atoms, 637 k-points): 35 s on 4 vCPUs (AMD EPYC)."]}}